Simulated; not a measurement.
{"subject": "Diffusion of one Cu adatom on Ru(0001) with a quarter monolayer of N", "series": ["Adatoms on Ru(0001) with a quarter monolayer of N, in which the adatom changes", "Cu adatoms on Ru(0001), with a quarter monolayer of an adsorbate, in which the adsorbate changes"], "substrate": "The cell has Ru₆₄N₄ and one adatom, in 10.76 × 10.76 Å at 60°, and is 23.1 Å high. It was cut from the hcp crystal (a = 2.691 Å in PBEsol, and r²SCAN+rVV10's c/a of 1.577), with close-packed rows along x, and its lowest 32 atoms are held. The added element's arrangement is a chosen model, p(2×2) and begun in the hcp hollows, and wasn't compared with others, such as mixed, clustered or misfitted ones. The clean slab was relaxed in each semilocal method, also from one random shake, which found nothing lower by over 0.02 eV. No other reconstruction was tried, whatever the real face does.", "method": {"PBEsol": "Plane-wave PAW in the DFT code, with a cutoff of 510 eV (the middle of a smooth one), 3 × 3 k-points centred on Γ, Gaussian smearing of 0.15 eV extrapolated to zero, and a dipole correction. Sites and saddles were run without spin, unless a test of each found a lower magnetic state. Each site and saddle is converged to 0.03 eV/Å on DFT's own forces, and each saddle's DFT curvature along its path is negative or nearly zero, unless a doubt says otherwise. Forces had an SCF tolerance of 1e-6 eV an atom, which is looser than the default. Each energy had the default, and the program's search for lower electronic states. In a magnetic slab that search keeps the order of the slab's moments.", "r²SCAN+rVV10": "Converged in the same way at its own lattice constant (+0.2%), with a cutoff of 510 eV. Its points began at PBEsol's, and it had no search of its own for other sites or paths.", "RPBE": "Converged in the same way at its own lattice constant (+1.6%), with a cutoff of 510 eV. Its points began at PBEsol's, and it had no search of its own for other sites or paths.", "search": "The learned potential PET-MAD-S v1.6.0, corrected to this case's 16 PBEsol points, proposed the structures. From 10 unlike places it found 3 sites and traced 3 paths between sites. Exchange with the surface's atoms isn't covered. Every energy here is DFT's, but which sites a saddle joins, and the stability of each point in other directions, rest on that corrected potential.", "left_out": "The energies have no zero-point or thermal part, and no spin–orbit coupling. The cell is neutral, and the surface has no defects but those named."}, "known_errors": ["No measurement on a strained, capped, alloyed or partly covered metal was compared. Against 87 measured barriers on flat faces, mostly of metals, r²SCAN+rVV10's median error is 26% (0.08 eV), more often too high than too low, which misses our mark of 20%. Between cases that share an adatom or a substrate and differ by over 0.1 eV, it has the right order in 169 of 186 pairs, with a mean error of 47% of the mean difference. The measurements have errors too, and those of different laboratories sometimes differ severalfold. On the 67 that all three have, the median errors are 25% in r²SCAN+rVV10, 26% in PBEsol and 19% in RPBE.", "Against 26 measured adsorption energies of metal atoms, nearly all on metals, r²SCAN+rVV10's median error is 26% (0.53 eV; always guessing the measured median gives 15%), and it binds too strongly in 21. That misses our mark of 10%.", "A harder search from other starts, begun on another potential, was made for 24 random cases of this sort. It changed none of 31 barriers by over 0.03 eV, and 2 more had a value in only one of the searches. Rearranged structures are only met by chance, and it met one over 0.1 eV below the usual search's lowest in 1 of those cases. In one its lowest site was 1.6 eV (20%) higher.", "In 15 random cases on flat metals, two more layers with a finer k-mesh and more vacuum changed barriers by a mean of 0.01 eV (2% of their mean size) and at most 0.03 eV, and adsorption energies by a mean of 0.04 eV (1% or less of their mean size) and at most 0.14 eV. In 1 case the larger cell gave no barrier. In one more the two cells' lowest sites were unlike structures, 2.8 eV apart.", "In 11 random cases on flat metals, a wider cell changed barriers by a mean of 0.01 eV (3% of their mean size) and at most 0.07 eV, and adsorption energies by a mean of 0.04 eV (1% of their mean size) and at most 0.11 eV. In one more the two cells' lowest sites were unlike structures, 1.1 eV apart."], "meanings": "An adsorption energy is from the clean slab and the free atom, and is negative where the atom binds. A barrier for hopping is the highest saddle on the lowest route that was found from the adatom's lowest site to a copy of it, less that site's energy. A structure counts as rearranged, and not as a site, if an atom of the slab has left its place, or if the adatom lies over 2 Å below where it would touch the slab from above (by covalent radii). The capping N isn't counted in that height, so a site may lie between the caps or under them. At a site the N may have moved to the next hollow, but not off the slab.", "doubts": ["Some of these results are doubtful; see the notes after them."], "energies_eV": {"barrier for hopping, in the easiest direction": {"PBEsol": 0.16, "r²SCAN+rVV10": 0.16, "RPBE": 0.22}, "adsorption energy": {"PBEsol": -3.192, "r²SCAN+rVV10": -3.217, "RPBE": -2.394}}, "agreement_between_methods": ["The barrier for hopping spans 0.060 eV among these 3 methods, or 33% of their mean size.", "The adsorption energy spans 0.823 eV among these 3 methods, or 28% of their mean size.", "They agree on the sign of each energy that more than one of them gives."], "rates_per_second": {"about": "At 25, 100, 250 and 400 °C, for crossing one copy of that saddle from the site that its barrier counts from, by transition-state theory with no tunnelling or recrossing. The prefactors haven't been checked against measurements, and an error of 0.1 eV in a barrier changes a rate 49-fold at 25 °C and 5.6-fold at 400 °C.", "hopping, in the easiest direction": {"prefactor": "6.2e12, 7.8e12, 1.1e13, 1.4e13 (assumed to be kT/h, so these rates may be tenfold off or more)", "note": "The barrier is under 3 kT from 400 °C in PBEsol and r²SCAN+rVV10. The motion is then no longer by separate hops, and the rate is only a scale.", "PBEsol": "1.2e10, 5.4e10, 3.1e11, 8.9e11", "r²SCAN+rVV10": "1.2e10, 5.4e10, 3.1e11, 8.9e11", "RPBE": "1.2e9, 8.3e9, 8.3e10, 3.2e11", "fastest_over_slowest": "10, 6.5, 3.8, 2.8"}}, "routes_in_PBEsol": {"barrier for hopping, in the easiest direction": "Routes of this height span the whole plane. On the corrected potential one of them has 4 moves, of 1.6, 1.5, 1.5 and 1.6 Å, and advances by (5.4, 0.0) Å."}, "sites_and_saddles_in_PBEsol": {"lowest site": {"place": "an fcc hollow (above no atom of the second layer)", "nearest_neighbours_A": "1 N at 1.93, 1 Ru at 2.48, 2 Ru at 2.58", "height_over_the_clean_slab's_outermost_atom_A": 0.93, "most_displaced_atom_of_the_slab": "N, by 0.11 Å", "adatom's_Bader_charge_e": 0.35, "adatom's_Hirshfeld_moment_muB": 0.0, "change_in_the_work_function_eV": -0.46, "atoms_around_the_adatom_A": "Cu 0.00 0.00 0.00; N -1.51 -0.87 -0.82; Ru 1.22 0.70 -2.04; Ru -0.09 -1.67 -1.96; Ru -1.50 0.76 -1.96; Ru 2.49 -1.66 -1.93; Ru -0.19 2.99 -1.93; Ru -2.88 -1.66 -1.94; N 3.92 -0.86 -0.93; N 1.21 3.82 -0.93"}, "saddle of the hop": {"energy_over_the_lowest_site_eV": 0.16, "place": "a bridge", "nearest_neighbours_A": "1 N at 2.32, 1 Ru at 2.42, 1 Ru at 2.47, 1 Ru at 2.84", "height_over_the_clean_slab's_outermost_atom_A": 0.92, "most_displaced_atom_of_the_slab": "N, by 0.07 Å", "adatom's_Bader_charge_e": 0.27, "adatom's_Hirshfeld_moment_muB": 0.0, "change_in_the_work_function_eV": -0.49, "adatom's_rough_share_of_the_motion_along_the_path": 0.96, "atoms_around_the_adatom_A": "Cu 0.00 0.00 0.00; N -2.14 -0.31 -0.84; Ru -0.77 -1.13 -1.99; Ru 0.56 1.28 -2.04; Ru 1.82 -1.09 -1.88; Ru -2.12 1.31 -1.92; N 3.29 -0.29 -0.90; Ru 0.55 -3.35 -1.94; Ru 3.24 1.32 -1.94; Ru 0.56 -0.31 -4.04; Ru -0.85 3.56 -1.93; Ru -3.54 -1.10 -1.93"}, "other site 1": {"energy_over_the_lowest_site_eV": 0.007, "place": "an fcc hollow (above no atom of the second layer)", "nearest_neighbours_A": "3 Ru at 2.51", "height_over_the_clean_slab's_outermost_atom_A": 0.98, "most_displaced_atom_of_the_slab": "N, by 0.05 Å", "adatom's_Bader_charge_e": 0.18, "adatom's_Hirshfeld_moment_muB": 0.0, "change_in_the_work_function_eV": -0.57, "atoms_around_the_adatom_A": "Cu 0.00 0.00 0.00; Ru 0.00 -1.52 -1.99; Ru -1.31 0.76 -1.99; Ru 1.31 0.76 -1.99; N -2.73 1.58 -0.96; N 0.00 -3.15 -0.96; N 2.73 1.58 -0.96; Ru -2.69 -1.55 -2.08; Ru 0.00 3.11 -2.08; Ru 2.69 -1.55 -2.08"}}, "clean_surface": {"work_function_eV": {"PBEsol": 5.39, "r²SCAN+rVV10": 5.4, "RPBE": 5.14}, "top_layer's_d_band_centre_from_the_Fermi_level_eV": {"PBEsol": {"Ru": -1.66}}, "largest_Hirshfeld_moment_of_an_atom_muB": {"PBEsol": 0.0, "r²SCAN+rVV10": 0.34, "RPBE": 0.0}}, "free_atom": {"moment_muB": {"PBEsol": 1.0, "r²SCAN+rVV10": 1.0, "RPBE": 1.0}}, "notes_on_the_results": {"doubts": ["The clean slab is magnetic in r²SCAN+rVV10 (up to 0.34 μB on an atom), but not in PBEsol and RPBE. That magnetism may be an error of the functional, which its values then carry."]}, "run_times": ["r²SCAN+rVV10 relaxation of a bulk metal in the DFT code (2 atoms): 12 s on 8 vCPUs (AMD EPYC).", "r²SCAN+rVV10 relaxation of a clean slab (68 atoms): 923 s on 16 vCPUs (AMD EPYC).", "PBEsol relaxation of a bulk metal in the DFT code (2 atoms): 8 s on 8 vCPUs (AMD EPYC).", "PBEsol relaxation of a clean slab, 2 runs (68 atoms): 44 to 234 s each on 16 vCPUs (AMD EPYC).", "search for sites and paths on the learned potential PET-MAD-S v1.6.0 (69 atoms): 72 s on 8 vCPUs (Intel Xeon).", "PBEsol single points that steer the search in the DFT code, 2 runs (69 atoms): 151 to 290 s each on 16 vCPUs (AMD EPYC, Intel Xeon).", "search for sites and paths on the learned potential PET-MAD-S v1.6.0, corrected to the DFT points so far, 3 runs (69 atoms): 138 to 159 s each on 8 vCPUs (AMD EPYC).", "PBEsol points that settle a minimum, and its search for lower states, in the DFT code, 2 runs (69 atoms): 390 to 400 s each on 16 vCPUs (Intel Xeon, Intel Xeon 6975P-C).", "PBEsol points that settle a saddle, and its search for lower states, in the DFT code, 2 runs (69 atoms): 339 to 659 s each on 16 vCPUs (AMD EPYC, Intel Xeon).", "PBEsol single point of a clean slab, with the search for lower states, in the DFT code (68 atoms): 285 s on 16 vCPUs (AMD EPYC).", "PBEsol states of a free atom in the DFT code (1 atoms): 11 s on 8 vCPUs (AMD EPYC).", "PBEsol single points for the adatom's vibrations in the DFT code, 2 runs (69 atoms): 212 to 434 s each on 16 vCPUs (AMD EPYC, Intel Xeon).", "r²SCAN+rVV10 single point of a clean slab, with the search for lower states, in the DFT code (68 atoms): 1,042 s on 16 vCPUs (AMD EPYC).", "r²SCAN+rVV10 states of a free atom in the DFT code (1 atoms): 30 s on 8 vCPUs (AMD EPYC).", "r²SCAN+rVV10 points that settle a minimum, and its search for lower states, in the DFT code, 2 runs (69 atoms): 564 to 1,174 s each on 16 vCPUs (AMD EPYC, AMD EPYC 9755).", "r²SCAN+rVV10 points that settle a saddle, and its search for lower states, in the DFT code, 2 runs (69 atoms): 751 to 1,433 s each on 16 vCPUs (AMD EPYC, Intel Xeon).", "RPBE relaxation of a bulk metal in the DFT code (2 atoms): 8 s on 8 vCPUs (AMD EPYC).", "RPBE relaxation of a clean slab, 2 runs (68 atoms): 72 to 416 s each on 16 vCPUs (AMD EPYC).", "RPBE single point of a clean slab, with the search for lower states, in the DFT code (68 atoms): 499 s on 16 vCPUs (AMD EPYC).", "RPBE states of a free atom in the DFT code (1 atoms): 12 s on 8 vCPUs (AMD EPYC).", "RPBE points that settle a minimum, and its search for lower states, in the DFT code, 2 runs (69 atoms): 342 to 423 s each on 16 vCPUs (AMD EPYC).", "RPBE points that settle a saddle, and its search for lower states, in the DFT code, 2 runs (69 atoms): 594 to 682 s each on 16 vCPUs (Intel Xeon, Intel Xeon 6975P-C)."]}